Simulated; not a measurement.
{"formula": "HgZnS2", "space_group": "I-42d", "property": "Seebeck coefficient against doping and temperature", "of": {"carriers": "electrons"}, "method": {"name": "Boltzmann equation at a constant relaxation time, on HSE06's bands with spin–orbit coupling, as our own script fitted them to its levels and r²SCAN's", "program": "The DFT code and BoltzTraP2 26.3.1", "known_error": "In our tests on 16 doped crystals with gaps under 1 eV in r²SCAN, it missed 66 measured coefficients by 20 μV/K in the median, and nine in ten by under 70."}, "notes": ["BoltzTraP2 interpolated the bands from 144 k-points that symmetry leaves distinct, and misses further points near the edges by about 1 meV.", "Each mass is that of one parabolic band with as many electrons and the same conductivity or Seebeck coefficient.", "The values without an axis are for grains of all orientations side by side.", "While one sign of carrier conducts, the coefficient depends on how the relaxation time changes with energy, and not on its length. The second set of values has scattering in proportion to the density of states, which in doped crystals missed measurements by more, nearly always falling short, and sometimes had the wrong sign.", "The highest power factor is sought among the dopings of 10¹⁷ to 10²¹ per cm³ that give the coefficient the carriers' own sign, and leave the Fermi level within 0.5 eV of the gap.", "Doping only moves the Fermi level in the static crystal's bands, which is crude at 10²¹ per cm³. Phonon drag and polarons are left out, and whether the crystal can be so doped or so heated isn't calculated."], "caution": "Some of these results are doubtful; see the notes after them.", "values": {"net_doping_per_cm3": [1e+18, 1e+19, 1e+20, 1e+21], "seebeck_coefficient_microvolt_per_K": {"300 K": [-250, -92, -25, null], "600 K": [-340, -160, -50, null], "900 K": [-397, -209, -75, null]}, "seebeck_coefficient_with_scattering_by_density_of_states_microvolt_per_K": {"300 K": [-200, -56, -7, null], "600 K": [-284, -109, -15, null], "900 K": [-336, -151, -27, null]}, "seebeck_coefficient_by_axis_microvolt_per_K": {"a": {"300 K": [-250, -92, -25, null], "600 K": [-341, -160, -50, null], "900 K": [-398, -210, -75, null]}, "c": {"300 K": [-249, -91, -25, null], "600 K": [-340, -159, -49, null], "900 K": [-396, -208, -73, null]}}, "conductivity_over_relaxation_time_1e18_per_ohm_m_s": {"300 K": [0.18, 1.7, 12, null], "600 K": [0.17, 1.6, 12, null], "900 K": [0.16, 1.5, 12, null]}, "conductivity_over_relaxation_time_by_axis_1e18_per_ohm_m_s": {"a": {"300 K": [0.18, 1.7, 12, null], "600 K": [0.17, 1.6, 12, null], "900 K": [0.16, 1.5, 12, null]}, "c": {"300 K": [0.18, 1.6, 11, null], "600 K": [0.16, 1.5, 11, null], "900 K": [0.15, 1.4, 11, null]}}, "undoped_seebeck_coefficient_microvolt_per_K": {"900 K": -582}, "undoped_seebeck_coefficient_with_scattering_by_density_of_states_microvolt_per_K": {"900 K": -893}, "undoped_seebeck_coefficient_by_axis_microvolt_per_K": {"a": {"900 K": -590}, "c": {"900 K": -567}}, "undoped_conductivity_over_relaxation_time_1e18_per_ohm_m_s": {"900 K": 0.00025}, "undoped_conductivity_over_relaxation_time_by_axis_1e18_per_ohm_m_s": {"a": {"900 K": 0.00025}, "c": {"900 K": 0.00024}}, "undoped_carriers_of_each_sign_per_cm3": {"900 K": 1300000000000000.0}, "fermi_level_above_the_conduction_band_bottom_eV": {"300 K": [0.0, 0.1, 0.42, null], "600 K": [-0.07, 0.08, 0.41, null], "900 K": [-0.16, 0.04, 0.4, null]}, "conductivity_mass_in_electron_masses": {"300 K": [0.16, 0.17, 0.23, null], "600 K": [0.17, 0.18, 0.24, null], "900 K": [0.18, 0.19, 0.24, null]}, "seebeck_mass_in_electron_masses": {"300 K": [0.15, 0.15, 0.18, null], "600 K": [0.15, 0.16, 0.18, null], "900 K": [0.16, 0.16, 0.18, null]}, "highest_power_factor_over_relaxation_time_1e10_W_per_m_K2_s": {"300 K": 1.5, "600 K": 4.1, "900 K": 7.4}, "doping_at_that_power_factor_per_cm3": {"300 K": 5e+18, "600 K": 1e+19, "900 K": 3e+19}, "seebeck_coefficient_at_that_power_factor_microvolt_per_K": {"300 K": -136, "600 K": -135, "900 K": -135}, "gap_of_these_bands_eV": 1.62}, "structure": {"cell": {"a": 5.684, "c": 11.142}, "sites": [["Hg", "4a", 0, 0, 0], ["Zn", "4b", 0, 0, 0.5], ["S", "8d", 0.2844, 0.25, 0.125]], "relaxed_in": "r²SCAN", "starting_structure": "a calculated one from the Alexandria database"}, "ground_state": {"method": "r²SCAN", "program": "dft", "energy_above_hull_meV_per_atom": 22, "magnetic_order": "none"}, "notes_on_the_results": {"notes": ["The bands are r²SCAN's, corrected by a fit to HSE06's own levels at 42 k-points. Near the edges the fit misses a point that is left out of it by about 7 meV, on average.", "The bands have a gap of 1.62 eV, against a gap of 0.97 eV in r²SCAN with spin–orbit coupling.", "Within 0.3 eV of their bottom, the conduction bands have minima at Γ (one valley).", "The undoped values hang on the gap, and the coefficient above all on the assumption that electrons and holes have the same relaxation time. At 900 K they hold only for a perfect crystal, since a real one's defects can outnumber so few carriers. At 900 K the coefficient can be tens of μV/K off, since the sums count no state over 18 kT from the Fermi level. At 300 and 600 K the gap is too wide for the sums to give them.", "A null Seebeck coefficient at one doping is where the Fermi level would lie over 0.5 eV beyond the gap, which wasn't calculated.", "The remaining notes are on the crystal's structure and ground state.", "Without spin–orbit coupling, a narrow gap in r²SCAN of a compound of Sb, Te, Hg or Tl can be too wide as well as too narrow."]}, "run_times": {"this_property": ["r²SCAN+SOC single point with band energies, 4 runs (8 atoms, 5×5×5 k-mesh): from 13 s (bands at 19 k-points) to 28 s (bands at 55 k-points) on 16 vCPUs (Intel Xeon), summing to 81 s.", "r²SCAN+SOC single point with band energies (8 atoms, 5×5×5 k-mesh, bands at 6 k-points): 30 s on 4 vCPUs (Intel Xeon).", "Gaussian-process model of a hybrid's correction to the bands, 3 runs: 2 s each on 4 vCPUs (Intel Xeon), summing to 6 s.", "HSE06+SOC single point with band energies, 2 runs (8 atoms, 3×3×3 k-mesh, light settings): 89 s (bands at 16 k-points) and 2.4 min (bands at 20 k-points) on 16 vCPUs (Intel Xeon).", "BoltzTraP2, band interpolation and Boltzmann transport (8 atoms, 10 bands, 144 irreducible k-points): 12 s on 4 vCPUs (Intel Xeon).", "BoltzTraP2, band interpolation and search for valleys (8 atoms, 10 bands, 144 irreducible k-points): 13 s on 4 vCPUs (Intel Xeon).", "Together these used 88 vCPU-minutes."]}}